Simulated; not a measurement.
{"title": "A matched pair for the selective deposition of HfO₂: HfCl₄, with butanal as the inhibitor, on oxidised W and on SiO₂", "precursor": "HfCl₄ [hafnium tetrachloride]", "inhibitor": "butanal", "series": ["Selective deposition: HfCl₄ [hafnium tetrachloride], after butanal, on two surfaces. The first is each member in turn, and the second is amorphous SiO₂ with 4.1 OH per nm²", "Selective deposition: HfCl₄ [hafnium tetrachloride], after each inhibitor, on two surfaces. The first is amorphous WO₃ with 4.1 OH per nm² (a model of tungsten's native oxide), and the second is amorphous SiO₂ with 4.1 OH per nm²"], "method": "Plane-wave PAW DFT, on periodic slabs. Learned potentials quenched any glass and proposed the poses and paths, and r²SCAN+rVV10 refined the lowest, so it gives the structures, bond lengths and charges. The other functionals' energies are single points on those structures, with hybrids only where the slab has a gap. A lower pose or path may exist, and only a few sorts of first reaction were searched.", "known_errors": "Such calculations failed our test of whether they predict a measured selectivity. A kinetic rule, which we fixed beforehand, turned their energies into a call of growth on one surface, on the other, or with no selectivity. It was right for 22 of 50 published cases (44%), where always saying “no selectivity” is right for 25. Of the 25 selective cases it got 6 and had 3 backwards, and it called 9 of the other 25 selective. Where all the functionals agreed it was right for 19 of 38. On 24 further cases it got 11, as does that same guess. This tests the slabs, the energies and that rule together, and says nothing of any one energy's accuracy. The simpler comparisons of rates that are given here weren't tested themselves, and neither they nor the methods' agreement should be read as a forecast of whether or where a film grows. Each surface is one small, ideal patch, which is taken to stay as it is. A rate is that of the most reactive site that was found, however scarce, so a face with few such sites can seem as reactive as one with many. Steps, grain boundaries, dirt, later reactions, the precursor's decomposition in the gas and the growth of nuclei are left out, so a ratio of first steps' rates isn't a film's selectivity. This method's transition states missed our check against measurements: r²SCAN+rVV10 put 18 of 19, mostly of small molecules on silicon and metals, lower against the gas than experiments do, and was off by 0.38 eV on average (76% of their mean size, or 3.7 decades in a rate at 250 °C), and rev-vdW-DF2 by 0.30 eV (59%). A second check judged r²SCAN+rVV10's mean errors by pass marks that we fixed beforehand. Its measurements are mostly of small molecules, and its desorptions mostly of weakly bound ones, near 200 K. The 55 free-energy barriers to desorption from metals were 22% off, mostly too high, which passes, but is no better than guessing one value for all (rev-vdW-DF2 was 30% off, mostly too low, and misses). Without Au and Ag r²SCAN+rVV10's error is 32%, which would miss. The 31 on bare oxides and graphite were 18% off, which passes (rev-vdW-DF2 was 29% off, and misses). The 20 prefactors of desorption were 1.5 decades off, mostly too high, which only just passes, but is no better than guessing one value for all. The 16 free-energy barriers to a first reaction on metals were 26% off, mostly too low, which misses (rev-vdW-DF2 was 26% off, mostly too low, and misses). The 14 free-energy barriers to a layer's decomposition on metals were 51% off, mostly too high, which misses, and is no better than guessing one value for all (rev-vdW-DF2 was 50% off, and misses). The worst was four times too high, in a perfect layer that left its fragments no free site, and 3 more layers gave no value. The 10 chances that a precursor reacts at a collision were 4.2 decades off, too high in 8, which misses, and is no better than guessing one value for all (rev-vdW-DF2 was 4.0 decades off, too high in 8, and misses). About half of those references are our estimates from the dose that saturates a face, whereas the calculation is for its best site. The 12 chances that H₂ or CH₄ reacts at a collision with a metal were 1.6 decades off, too high in 12, which passes (rev-vdW-DF2 was 1.0 decades off, too high in 10, and passes). The 43 full layers' densities were 27% off, which misses. On metals the outcome was right for 42 of 43 molecules that react on heating, and 18 of 27 that leave whole, which misses. Another 5 of its slowest cases hadn't ended. No rate was checked for a precursor of Mo, Ru or Hf, on a native oxide, or for any precursor on a layer. The SiO₂ slab isn't in its lowest form. The values here count from the slab as it was prepared, unless they say otherwise.", "definitions": "Energies are electronic ones, in eV, with no zero-point term. A binding energy, a top and a reaction energy count from the surface and the molecule apart, and are negative where they lie lower. A reaction's top is its highest saddle, or what stands in for one, and its products may lie higher still. Its barrier is that top above the whole molecule's bound state, as it's given. No barrier was searched between that state and the gas or a path's start, so the desorption barrier is taken as the binding's size. A reaction's values are those of the site where its path was followed, and its product may lie lower at another. A table of the fastest reaction's rates takes each method's own fastest at each temperature. A star marks what is bound to the surface, and ·H a molecule or ligand that has taken up a hydrogen.", "rates": {"about": "Rates are by transition-state theory, from each named method's energies on r²SCAN+rVV10's structures, with a value for each temperature. The spread is the range of the methods' logarithms. rev-vdW-DF2 and optB88-vdW are close kin, so their agreement shows little. Gases are ideal, with their translation, rigid rotation, symmetry number and spin. Calculated vibrations are r²SCAN+rVV10's harmonic ones, of the whole molecule and of the surface's light atoms that it engages. A small imaginary one counts as real, and any under 50 cm⁻¹ is raised to that. Estimated vibrations come from a rule of ours, which turns a gas's rigid motions into soft vibrations and is fitted to calculated ones, so their prefactors are only typical ones. On 919 calculated states, most of them outside that fit, it misses the free energy's thermal part by 12% on average (about 13-fold in a rate at 280 °C), and by far more with bulky ligands, so it's shifted to match a like calculated state where there is one. Every site is taken to cover 0.2 nm², to match the calculated one, to ignore its neighbours and to trap each molecule that strikes it while it's empty. Desorption follows from that by detailed balance. “At once” marks a constant over kT/h, about 10¹³ s⁻¹, where this theory fails and no spread is given. A reaction's rate is how fast an unreacted site is converted for good, if that were its only reaction. A product can fall back until its by-product leaves, or until a further step uses it up, which is assumed to take a second. Only the time that a site spends unreacted is counted, so a rate can exceed that step's. The rate includes the wait for a molecule, so it can't exceed the collisions, and methods that all reach that limit may still differ on the barrier. Tunnelling, other conformers and a weakly bound molecule's free gliding are left out, so the spread isn't the whole error. These are single steps on an ideal face, and not rates of growth.", "celsius": [150, 250, 350], "pressures_Pa": {"precursor": 10, "inhibitor": 100}}, "surfaces": {"oxidised W": {"is": "amorphous WO₃ with 4.1 OH per nm² (a model of tungsten's native oxide)", "note": "This is one patch of 1.5 nm² of one glass, whose sites differ from each other and from other patches'. All of its W is W(VI), where a real native oxide has lower oxides and the metal beneath it, which can take or give electrons.", "slab's_band_edges_from_the_vacuum_eV": {"r²SCAN+rVV10": {"highest_filled": -8.19, "lowest_empty": -5.36}, "HSE06-D3(BJ)": {"highest_filled": -8.97, "lowest_empty": -5.14}}}, "SiO₂": {"is": "amorphous SiO₂ with 4.1 OH per nm²", "note": "This is one patch of 1.5 nm² of one glass, whose sites differ from each other and from other patches'. It has strained small rings, and hollows about 5 Å deep.", "slab's_band_edges_from_the_vacuum_eV": {"r²SCAN+rVV10": {"highest_filled": -8.15, "lowest_empty": -1.93}, "HSE06-D3(BJ)": {"highest_filled": -9.09, "lowest_empty": -1.75}}}}, "precursor_on_the_clean_surfaces": {"oxidised W": {"cell": "1.46 nm², 105 atoms before the gas, 1×1 k-points and 540 eV", "doubts": ["Some of these results are doubtful; see the notes after them."], "whole_molecule": {"held_by": "2 bonds between its Hf and the face's O and 2 hydrogen bonds between its Cl and the face's H", "shortest_distances_Å": {"its Hf to the face's O": 2.19, "its Cl to the face's H": 1.98}, "its_most_stretched_bond": "Hf–Cl, by 7%", "bader_charge_of_the_bound_molecule_e": 0.0, "binding_energy_eV": {"r²SCAN+rVV10": -1.28, "rev-vdW-DF2": -1.02, "optB88-vdW": -1.22, "HSE06-D3(BJ)": -1.38, "ωB97M-V": -1.25, "spread": "0.36 eV (28%)"}, "vibrations": "calculated", "desorption": {"log10_prefactor_per_second_at_250_C": 17.3, "log10_rate_constant_per_second": {"r²SCAN+rVV10": [3.0, 5.8, 7.6], "rev-vdW-DF2": [6.1, 8.3, 9.7], "optB88-vdW": [3.8, 6.4, 8.1], "HSE06-D3(BJ)": [1.9, 4.9, 6.8], "ωB97M-V": [3.5, 6.1, 7.9], "spread": [4.2, 3.4, 2.9]}}}, "fastest_reaction_by_r²SCAN+rVV10_at_250_C": {"equation": "O–H* + HfCl₄ → O–HfCl₃* + HCl", "sort": "exchange of its Cl with the face's O–H", "lengths_at_its_top_Å": {"O–H, parting": 1.43, "H–Cl, forming": 1.41, "Hf–O, forming": 2.14}, "barrier_eV": {"r²SCAN+rVV10": 0.46, "rev-vdW-DF2": 0.42, "optB88-vdW": 0.43, "HSE06-D3(BJ)": 0.51, "ωB97M-V": 0.53, "spread": "0.11 eV (24%)"}, "top_eV": {"r²SCAN+rVV10": -0.82, "rev-vdW-DF2": -0.61, "optB88-vdW": -0.79, "HSE06-D3(BJ)": -0.86, "ωB97M-V": -0.71, "spread": "0.25 eV (30%)"}, "reaction_energy_with_the_by_product_in_the_gas_eV": {"r²SCAN+rVV10": -0.73, "rev-vdW-DF2": -0.61, "optB88-vdW": -0.75, "HSE06-D3(BJ)": -0.87, "ωB97M-V": -0.77, "spread": "0.26 eV (36%)"}, "desorption_barrier_of_the_by_product_eV": {"r²SCAN+rVV10": 0.3, "rev-vdW-DF2": 0.2, "optB88-vdW": 0.26, "HSE06-D3(BJ)": 0.22, "ωB97M-V": 0.25, "spread": "0.10 eV (33%)"}, "vibrations": "calculated", "log10_prefactor_per_second_at_250_C": 12.6}, "log10_rate_of_the_fastest_reaction_per_site_per_second": {"r²SCAN+rVV10": [4.2, 4.1, 4.1], "rev-vdW-DF2": [4.2, 4.1, 3.9], "optB88-vdW": [4.2, 4.1, 4.1], "HSE06-D3(BJ)": [4.2, 4.1, 4.1], "ωB97M-V": [4.2, 4.1, 4.0], "spread": [0.0, 0.0, 0.2]}, "notes_on_the_results": {"doubts": ["D3's coefficients for W switch near these structures, by a step of about 0.12 eV for each such atom, so HSE06-D3(BJ)'s values are less sure."]}}, "SiO₂": {"cell": "1.45 nm², 101 atoms before the gas, 1×1 k-points and 540 eV", "whole_molecule": {"held_by": "2 bonds between its Hf and the face's O and 2 hydrogen bonds between its Cl and the face's H", "shortest_distances_Å": {"its Hf to the face's O": 2.32, "its Cl to the face's H": 2.36}, "its_most_stretched_bond": "Hf–Cl, by 6%", "bader_charge_of_the_bound_molecule_e": -0.04, "binding_energy_eV": {"r²SCAN+rVV10": -1.32, "rev-vdW-DF2": -1.03, "optB88-vdW": -1.28, "HSE06-D3(BJ)": -1.36, "ωB97M-V": -1.44, "spread": "0.41 eV (31%)"}, "vibrations": "calculated", "desorption": {"log10_prefactor_per_second_at_250_C": 17.4, "log10_rate_constant_per_second": {"r²SCAN+rVV10": [3.0, 5.7, 7.6], "rev-vdW-DF2": [6.4, 8.5, 9.9], "optB88-vdW": [3.5, 6.2, 8.0], "HSE06-D3(BJ)": [2.5, 5.4, 7.3], "ωB97M-V": [1.6, 4.6, 6.7], "spread": [4.8, 3.9, 3.2]}}}, "fastest_reaction_by_r²SCAN+rVV10_at_250_C": {"equation": "O–H* + HfCl₄ → O–HfCl₃* + HCl", "sort": "exchange of its Cl with the face's O–H", "lengths_at_its_top_Å": {"O–H, parting": 1.39, "H–Cl, forming": 1.43, "Hf–O, forming": 2.1}, "barrier_eV": {"r²SCAN+rVV10": 0.59, "rev-vdW-DF2": 0.57, "optB88-vdW": 0.59, "HSE06-D3(BJ)": 0.63, "ωB97M-V": 0.72, "spread": "0.15 eV (25%)"}, "top_eV": {"r²SCAN+rVV10": -0.73, "rev-vdW-DF2": -0.47, "optB88-vdW": -0.69, "HSE06-D3(BJ)": -0.73, "ωB97M-V": -0.72, "spread": "0.26 eV (36%)"}, "reaction_energy_with_the_by_product_in_the_gas_eV": {"r²SCAN+rVV10": -0.56, "rev-vdW-DF2": -0.43, "optB88-vdW": -0.59, "HSE06-D3(BJ)": -0.66, "ωB97M-V": -0.67, "spread": "0.24 eV (43%)"}, "desorption_barrier_of_the_by_product_eV": {"r²SCAN+rVV10": 0.5, "rev-vdW-DF2": 0.4, "optB88-vdW": 0.49, "HSE06-D3(BJ)": 0.43, "ωB97M-V": 0.49, "spread": "0.10 eV (20%)"}, "vibrations": "calculated", "log10_prefactor_per_second_at_250_C": 12.5}, "log10_rate_of_the_fastest_reaction_per_site_per_second": {"r²SCAN+rVV10": [4.2, 4.1, 4.0], "rev-vdW-DF2": [4.1, 3.7, 3.1], "optB88-vdW": [4.2, 4.1, 4.0], "HSE06-D3(BJ)": [4.2, 4.1, 4.0], "ωB97M-V": [4.1, 4.1, 4.0], "spread": [0.1, 0.4, 0.9]}}}, "inhibitor_on_the_clean_surfaces": {"oxidised W": {"cell": "1.46 nm², 105 atoms before the gas, 1×1 k-points and 540 eV", "doubts": ["Some of these results are doubtful; see the notes after them."], "whole_molecule": {"held_by": "2 hydrogen bonds between its O and the face's H", "shortest_distances_Å": {"its O to the face's H": 1.73}, "bader_charge_of_the_bound_molecule_e": 0.07, "binding_energy_eV": {"r²SCAN+rVV10": -1.08, "rev-vdW-DF2": -0.99, "optB88-vdW": -1.18, "HSE06-D3(BJ)": -0.99, "ωB97M-V": -1.06, "spread": "0.19 eV (18%)"}, "vibrations": "calculated", "desorption": {"log10_prefactor_per_second_at_250_C": 17.3, "log10_rate_constant_per_second": {"r²SCAN+rVV10": [5.9, 8.1, 9.6], "rev-vdW-DF2": [6.9, 8.9, 10.3], "optB88-vdW": [4.7, 7.2, 8.8], "HSE06-D3(BJ)": [6.9, 8.9, 10.3], "ωB97M-V": [6.2, 8.3, 9.7], "spread": [2.2, 1.7, 1.5]}}}, "fastest_reaction_by_r²SCAN+rVV10_at_250_C": {"equation": "O–H* + butanal → O–(butanal·H)*", "doubts": ["Some of these results are doubtful; see the notes after them."], "sort": "addition of the face's O–H across its C=O bond", "lengths_at_its_top_Å": {"O–H, parting": 1.33, "H–O, forming": 1.09, "C–O, forming": 1.97}, "bader_charge_of_the_gas's_atoms_at_its_end_e": 0.03, "barrier_eV": {"r²SCAN+rVV10": 0.53, "rev-vdW-DF2": 0.52, "optB88-vdW": 0.6, "HSE06-D3(BJ)": 0.46, "ωB97M-V": 0.7, "spread": "0.24 eV (45%)"}, "top_eV": {"r²SCAN+rVV10": -0.55, "rev-vdW-DF2": -0.48, "optB88-vdW": -0.58, "HSE06-D3(BJ)": -0.53, "ωB97M-V": -0.36, "spread": "0.22 eV (40%)"}, "vibrations": "calculated", "log10_prefactor_per_second_at_250_C": 11.7, "notes_on_the_results": {"doubts": ["By r²SCAN+rVV10 at 250 °C its product mostly falls back, so its rate rests on the assumed further step, and would be higher if that is quicker."]}}, "other_reactions": [{"equation": "butanal → butanal*, bound by its C and its O", "doubts": ["Some of these results are doubtful; see the notes after them."], "r²SCAN+rVV10": {"top_eV": -0.13}, "notes_on_the_results": {"doubts": ["At 250 °C its product mostly falls back.", "Its saddle is DFT's version of a proposed path's top, and wasn't joined to the reactants and the product, so a higher one may lie on the way."]}}, {"equation": "butanal → C₄H₇O* + H*, as an enolate", "doubts": ["Some of these results are doubtful; see the notes after them."], "r²SCAN+rVV10": {"top_eV": 0.22}, "notes_on_the_results": {"doubts": ["At 250 °C its product mostly falls back.", "Another proposed path, which might be lower, came to nothing in DFT."]}}, {"equation": "butanal → C₄H₇O* + H*, by C–H scission", "doubts": ["Some of these results are doubtful; see the notes after them."], "r²SCAN+rVV10": {"top_eV": 1.25}, "notes_on_the_results": {"doubts": ["Its saddle is DFT's version of a proposed path's top, and wasn't joined to the reactants and the product, so a higher one may lie on the way."]}}], "notes_on_the_results": {"doubts": ["D3's coefficients for W switch near these structures, by a step of about 0.13 eV for each such atom, so HSE06-D3(BJ)'s values are less sure."]}}, "SiO₂": {"cell": "1.45 nm², 101 atoms before the gas, 1×1 k-points and 540 eV", "whole_molecule": {"held_by": "2 hydrogen bonds between its O and the face's H", "shortest_distances_Å": {"its O to the face's H": 1.8}, "bader_charge_of_the_bound_molecule_e": 0.05, "binding_energy_eV": {"r²SCAN+rVV10": -1.19, "rev-vdW-DF2": -1.14, "optB88-vdW": -1.36, "HSE06-D3(BJ)": -1.23, "ωB97M-V": -1.19, "spread": "0.22 eV (18%)"}, "vibrations": "calculated", "desorption": {"log10_prefactor_per_second_at_250_C": 18.0, "log10_rate_constant_per_second": {"r²SCAN+rVV10": [5.1, 7.6, 9.2], "rev-vdW-DF2": [5.7, 8.1, 9.6], "optB88-vdW": [3.0, 5.9, 7.8], "HSE06-D3(BJ)": [4.6, 7.2, 8.9], "ωB97M-V": [5.1, 7.6, 9.2], "spread": [2.7, 2.2, 1.8]}}}, "fastest_reaction_by_r²SCAN+rVV10_at_250_C": {"equation": "O–H* + butanal → O–(butanal·H)*", "doubts": ["Some of these results are doubtful; see the notes after them."], "sort": "addition of the face's O–H across its C=O bond", "lengths_at_its_top_Å": {"O–H, parting": 1.63, "H–O, forming": 1.02, "C–O, forming": 2.07}, "bader_charge_of_the_gas's_atoms_at_its_end_e": -0.03, "barrier_eV": {"r²SCAN+rVV10": 1.19, "rev-vdW-DF2": 1.15, "optB88-vdW": 1.25, "HSE06-D3(BJ)": 1.35, "ωB97M-V": 1.41, "spread": "0.26 eV (22%)"}, "top_eV": {"r²SCAN+rVV10": 0.0, "rev-vdW-DF2": 0.01, "optB88-vdW": -0.12, "HSE06-D3(BJ)": 0.12, "ωB97M-V": 0.22, "spread": "0.34 eV"}, "vibrations": "calculated", "log10_prefactor_per_second_at_250_C": 12.4, "notes_on_the_results": {"doubts": ["By r²SCAN+rVV10 at 250 °C its product mostly falls back, so its rate rests on the assumed further step, and would be higher if that is quicker."]}}, "other_reactions": [{"equation": "butanal → C₄H₈O*, with new covalent bonds", "r²SCAN+rVV10": {"top_eV": 0.66}}]}}, "inhibitor_layers": {"oxidised W": {"no_layer": "No layer was built, since by r²SCAN+rVV10 the whole molecule leaves within a second even at 100 °C, and no reaction that was found would leave a lasting product within an hour at 1 kPa and up to 400 °C."}, "SiO₂": {"no_layer": "No layer was built, since by r²SCAN+rVV10 the whole molecule leaves within a second even at 100 °C, and no reaction that was found would leave a lasting product within an hour at 1 kPa and up to 400 °C."}}, "comparison": {"about": "These are calculated steps on ideal slabs, and no forecast of whether or where a film grows, even where the methods agree. A rule that we built on such steps called 22 of 50 published cases of selective deposition rightly (44%), where always saying “no selectivity” gets 25. What follows comes from the same states as the rates above. The precursor's uptake is how often an empty site gains it for at least a second. Where the bound molecule stays that long, every collision is assumed to count, less any that a calculated saddle before that state turns back. Otherwise it's the collisions times the chance of its likeliest reaction that leaves its central atom there. It has a range where a product can fall back or carry that atom off, or where the whole molecule, if it ignored its neighbours, would fill most sites but leaves within a second, as the further step that uses that state up takes a second or no time. Where r²SCAN+rVV10 has a by-product leave within that second, its calculated exit is the further step, and gives no range. By our own criterion the inhibitor stays where a lone molecule takes the layer's form within 100 s at 100 Pa, and then can't return to the gas within a second. A form that loses an H to a metal, or an acidic one to a bare metallic nitride's N or a metal's adsorbed O (whose hop to the metal is assumed), stays instead unless it's over 0.2 eV uphill in free energy, with that H adsorbed or gone as H₂ at 0.1 Pa, and always where we lack the H's energy. The layer is then taken to be complete, unless heat removes one of its molecules, or takes one over the top of a scission on a metal (other than a β hydrogen's), within a second, which may only thin it, and the precursor then has no rate. Nor has it where a form that wouldn't last crosses such a top, or loses one of two fragments other than H, sooner than it returns to the gas. Otherwise, where no form stays the surface is taken to be clean, though a few molecules may still break there, and where only another form does, whose layer wasn't calculated, the precursor has no rate. A layer is full by our own cut-off on what a further molecule gains, and a missing molecule's site is as it was before the inhibitor came. Further bonds, cross-links and reactions of a molecule's leftover ligands are left out, and only a few sorts of loss were searched. A form that has given off a by-product is assumed not to return, though on a hydroxylated oxide it might, by taking a neighbouring OH's proton.", "the_inhibitor's_fate": {"oxidised W": {"r²SCAN+rVV10": ["reacts too slowly to stay", "reacts too slowly to stay", "reacts too slowly to stay"], "rev-vdW-DF2": ["reacts too slowly to stay", "reacts too slowly to stay", "doesn't stay"], "optB88-vdW": ["reacts too slowly to stay", "doesn't stay", "doesn't stay"], "HSE06-D3(BJ)": ["reacts too slowly to stay", "reacts too slowly to stay", "reacts too slowly to stay"], "ωB97M-V": ["doesn't stay", "doesn't stay", "doesn't stay"]}, "SiO₂": {"r²SCAN+rVV10": ["reacts too slowly to stay", "reacts too slowly to stay", "reacts too slowly to stay"], "rev-vdW-DF2": ["reacts too slowly to stay", "reacts too slowly to stay", "reacts too slowly to stay"], "optB88-vdW": ["reacts too slowly to stay", "reacts too slowly to stay", "reacts too slowly to stay"], "HSE06-D3(BJ)": ["reacts too slowly to stay", "reacts too slowly to stay", "reacts too slowly to stay"], "ωB97M-V": ["reacts too slowly to stay", "reacts too slowly to stay", "reacts too slowly to stay"]}}, "log10_of_the_precursor's_uptake_on_oxidised W_over_that_on_SiO₂": {"without the inhibitor": {"r²SCAN+rVV10": [0.0, 0.0, 0.0], "rev-vdW-DF2": [0.1, 0.4, 0.9], "optB88-vdW": [0.0, 0.0, 0.1], "HSE06-D3(BJ)": [0.0, 0.0, 0.0], "ωB97M-V": [0.0, 0.0, 0.0], "spread": [0.1, 0.4, 0.9]}}, "at_250_C": {"the inhibitor": "By r²SCAN+rVV10, on oxidised W the inhibitor reacts too slowly to stay, and on SiO₂ it reacts too slowly to stay.", "without the inhibitor": "By r²SCAN+rVV10, on oxidised W the precursor is taken up by reacting (O–H* + HfCl₄ → O–HfCl₃* + HCl), at about 10^4 s⁻¹. On SiO₂ the precursor is taken up by reacting (O–H* + HfCl₄ → O–HfCl₃* + HCl), at about 10^4 s⁻¹. Its calculated uptake is within tenfold on the two by all 5 methods. It's over 1 s⁻¹ on both by all 5 methods."}}}